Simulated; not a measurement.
{"formula": "MgCd2Se2S", "space_group": "Cmc2_1", "property": "point defect", "of": {"defect": "F on S's site"}, "method": {"name": "r²SCAN+rVV10 supercell at one k-point, searched from several starting structures in PBEsol, corrected for its size, and set against HSE06's band edges", "program": "VASP 6.6.1, with our DFT code for the band edges and the permittivity, and pydefect 0.10.1 for the correction"}, "notes": ["Charges from +1 to −1 were calculated, in a supercell of 48 atoms whose images lie 10.0 Å apart. There, at one mean-value k-point, away from Γ, VASP relaxed twelve defect structures with PBEsol, and then, with r²SCAN+rVV10, the best at each charge that the defect held. A relaxation stops, often at its first step in the second functional, once it is predicted to gain under 4 meV more in the first or 8 meV in the second, and that gain is counted. One that runs out of steps may have up to 50 meV left. The size correction (after Kumagai and Oba) uses a static permittivity of 8.1 to 8.7 by axis.", "The remaining notes are on the crystal's structure and ground state.", "The gap in r²SCAN+rVV10 is typically 20 to 30% too narrow, by our tests."], "caution": "Some of these results are doubtful; see the notes after them.", "values": {"host_band_gap_eV": 2.46, "stable_charges": [1, -1], "further_charges_may_be_stable": true, "transition_levels": [{"charges": "+1/-1", "above_valence_band_eV": 1.98, "below_conduction_band_eV": 0.49}], "formation_energy_with_fermi_level_at_valence_band_top_eV": {"+1": -0.41, "-1": 3.54}, "formation_energy_with_fermi_level_in_mid_gap_eV": 0.82, "growth_for_these_energies": {"favours_the_defect": "most", "chemical_potentials_from_elements_at_0_K_eV": {"F": -5.06, "S": -1.91}, "in_equilibrium_with": ["the phases into which the crystal would decompose, in its place", "elemental Cd", "solid CdSe from the Materials Project", "solid MgS from the Materials Project", "solid MgF₂ from the Materials Project", "solid MgSe from the Materials Project"]}}, "structure": {"cell": {"a": 12.679, "b": 7.286, "c": 6.844}, "sites": [["Mg", "4a", 0, 0.153, 0], ["Cd", "8b", 0.1608, 0.3266, 0.4818], ["Se", "8b", 0.1607, 0.327, 0.869], ["S", "4a", 0, 0.1538, 0.3571]], "relaxed_in": "r²SCAN+rVV10", "starting_structure": "a calculated one from the Alexandria database"}, "ground_state": {"method": "r²SCAN+rVV10", "program": "our DFT code", "energy_above_hull_meV_per_atom": 42, "magnetic_order": "none"}, "notes_on_the_results": {"notes": ["Aligned by the mean electrostatic potential, HSE06's valence-band top lies 0.32 eV below r²SCAN+rVV10's, and its conduction-band bottom 0.19 eV above r²SCAN+rVV10's, whose gap is 1.95 eV with the supercell's settings. Unless it is said below, a deep level stays put while those edges move, so its depth changes by that edge's shift.", "The level (+1/−1) is where those two charges cross, but the charge 0 may be stable between them, since the search for a trapped electron found only one that has at most a quarter of its orbital on any one atom, and whose depth this method can't give. Such a carrier can still be a small polaron that one atom shares with its neighbours. By r²SCAN or r²SCAN+rVV10, with the self-interaction taken out, most that we examined had over two thirds of their orbital on seven atoms. The charge of −1 may not be stable at all, since the state at a charge of 0 may lie lower.", "At a charge of +1, it has 2 Mg at 1.93 Å, where S had 2 Mg at 2.44 Å and 2 Cd at 2.54 Å (of which 2 Cd are now 3.54 Å away), and lies 0.6 Å off the site. At a charge of −1, it has 2 Mg at 1.90 Å, where S had 2 Mg at 2.44 Å and 2 Cd at 2.54 Å (of which 2 Cd are now 3.10 Å away), and lies 1.2 Å off the site.", "These energies put the crystal 42 meV per atom above its competing phases of other formulas, so it is taken as level with them, which narrows the chemical potentials' range or fixes them.", "These further numbers aren't settled. A state at a charge of 0 isn't counted, since a carrier might trap itself more deeply. If it is counted, then by r²SCAN+rVV10's own states, at +1, 0 and −1, the metastable (+1/0) lies 0.25 eV below the conduction-band bottom. At a charge of 0 the search for a trapped electron found one that is bound by 0.38 eV, but only 20% of it lies on its leading atom. The distortion that traps the electron costs 1.07 eV, so that its light would peak at 1.01 eV.", "F₂ is taken as no richer than at 1000 K and 1 bar, and all else is at 0 K. With the Fermi level less than 0.41 eV above the valence-band top its energy is below zero, so it would form until it had pushed the Fermi level back.", "Only the nearest neighbours are listed, so longer bonds may be left out. HSE06 often makes so wide a gap too narrow, by a few tenths of an eV or, in the widest, by over 2 eV, so levels may lie further from one edge or both than is given, and one just inside the true gap may be missed. The edges' error also passes into the formation energies of charged states, and of those with a shallow or localised carrier."], "on_the_method": {"known_error": "Twenty donors' levels were 0.15 eV from measured ones on average, but the seven deeper than 0.1 eV were 0.4 off and the worst 1.4; formation energies were 0.5 eV off for Schottky and Frenkel pairs, nearly all in halides, and a like calculation of neutral oxygen vacancies was 0.8 eV off."}}, "run_times": {"this_property": ["Our DFT code, r²SCAN single point, 2 runs (12 atoms): 14 s (36 k-points) and 30 s (120 k-points) on 4 vCPUs (AMD EPYC).", "Our DFT code, r²SCAN single point with band energies, 2 runs (12 atoms, 36 k-points): 13 s (bands at 4 k-points) and 38 s (bands at 55 k-points) on 4 vCPUs (AMD EPYC).", "Our DFT code, HSE06 single point with band energies (12 atoms, 36 k-points, bands at 1 k-point): 86 s on 16 vCPUs (AMD EPYC).", "Our DFT code, r²SCAN single point with band energies (12 atoms, 64 k-points, bands at 4 k-points): 12 s on 4 vCPUs (AMD EPYC 9R45).", "Our DFT code, r²SCAN DFPT Γ-point phonons, permittivity and Born charges with their ground state (12 atoms, 60 k-points, 5×5×5 k-mesh for the density and further k-points of its own for the field's response): 7.2 min on 4 vCPUs (Intel Xeon 6975P-C).", "pydefect, finite-size charge corrections, 14 runs: 2 to 4 s each on 4 vCPUs (AMD EPYC), summing to 40 s.", "Its runs, timed or not, include those on the perfect crystal, and any on an element, but not those behind its hull of competing phases."]}}